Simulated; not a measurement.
{"formula": "K2TiCl6", "space_group": "Fm-3m", "property": "effective masses", "method": {"name": "r²SCAN+rVV10 without spin–orbit coupling or phonons, as the bare bands' conductivity masses, averaged over each edge's carriers at 300 K", "program": "The DFT code and BoltzTraP2 26.3.1"}, "notes": ["The distance to the next band is the least at one k-point, among the states within 0.1 eV of the edge.", "Spin–orbit coupling splits a degenerate valence top, and in our tests on nine cubic crystals made the holes' density-of-states mass 1.8 times lighter.", "The remaining notes are on the crystal's structure and ground state.", "The gap of a halide in r²SCAN+rVV10 is typically 25 to 35% too narrow, by our tests."], "caution": "Some of these results are doubtful; see the notes after them.", "structure": {"cell": {"a": 9.684}, "sites": [["K", "8c", 0.25, 0.25, 0.25], ["Ti", "4a", 0, 0, 0], ["Cl", "24e", 0.2417, 0, 0]], "relaxed_in": "r²SCAN+rVV10", "starting_structure": "a measured one from the Crystallography Open Database"}, "values": {"electron_mass_mₑ": 3.0, "electron_density_of_states_mass_mₑ": 10, "effective_density_of_conduction_states_at_300_K_per_cm3": 8.2e+20, "conduction_bottom_at": "X", "distance_to_the_next_conduction_band_eV": 0.0, "hole_mass_mₑ": 1.8, "hole_density_of_states_mass_mₑ": 7.0, "effective_density_of_valence_states_at_300_K_per_cm3": 4.7e+20, "valence_top_at": "Γ", "distance_to_the_next_valence_band_eV": 0.0}, "ground_state": {"method": "r²SCAN+rVV10", "program": "dft", "energy_above_hull_meV_per_atom": 0, "magnetic_order": "none"}, "notes_on_the_results": {"notes": ["Three bands meet at the valence top."], "on_the_method": {"known_error": "We have no test on bands as narrow as its electrons', whose masses depend strongly on the functional, and whose real carriers often hop as small polarons, while in our tests the holes' masses of nine semiconductors were 13% off HSE06's."}}, "run_times": {"this_property": ["r²SCAN+rVV10 single point with band energies, 2 runs (9 atoms, 4×4×4 k-mesh): 5 s (bands at 2 k-points) and 6 s (bands at 16 k-points) on 4 vCPUs (AMD EPYC).", "r²SCAN+rVV10 single point with band energies, 4 runs (9 atoms, 4×4×4 k-mesh): from 6 s (bands at 80 k-points) to 21 s (bands at 320 k-points) on 16 vCPUs, summing to 61 s.", "BoltzTraP2, band interpolation and Boltzmann transport (9 atoms, 9 bands, 233 irreducible k-points): 7 s on 4 vCPUs (Intel Xeon).", "Together these used 17 vCPU-minutes."]}}